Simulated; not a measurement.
{"formula": "NaPb2InI6", "space_group": "R3", "property": "orbital make-up of the electronic states", "method": {"name": "r²SCAN+rVV10, with Löwdin's projections of the states", "program": "our DFT code", "known_error": "In our tests on 61 crystals, our DFT code and VASP agreed within 0.05 eV on a centre and 1 point on a share nine times in ten, but another choice of orbitals often changes a share by 10 to 60% of itself, and typically moves a centre by 0.1 eV, or by 0.3 for an early metal's d and 0.7 for a metal's p."}, "notes": ["Our DFT code projects the states on free atoms' orbitals, made orthogonal by Löwdin's method, and our own script averages over energy, so counts and shares are approximate.", "A shell's centre is the mean energy of the middle 80% of its filled states, over all its element's atoms, and its marks are the means around their 10% and 90% points. Its count includes its share of the bonds, so a formally empty shell has one too.", "Energies are from the valence-band top, and states are counted down to −17 eV. A shell may have gaps between its marks, so its centre is a mean and needn't be a level. Weight in a distant band can pull a mark far out, and the centre too.", "The shares of the highest filled and the lowest empty state are means over any states that are degenerate with them. Those within 0.3 eV can differ, since a flatter band nearby can outweigh that state.", "The rest of the states lies in shells that aren't named, such as most elements' outer s, or in no orbital, as between the atoms. Most metals' empty p shells aren't projected on, so their neighbours' counts and shares take in part of that weight.", "These states are calculated without spin–orbit coupling, which would split I 5p, In 5p and Pb 6p.", "The remaining notes are on the crystal's structure and ground state.", "Without spin–orbit coupling, the gap in r²SCAN+rVV10 of a compound of Pb, Bi or Po can be far wider than the real one, as it is in PbTe and Bi₂Te₃.", "With spin–orbit coupling a gap in r²SCAN+rVV10 is usually too narrow, so it needn't be nearer the real one than the gap without."], "structure": {"cell": {"a": 8.136, "c": 22.237}, "sites": [["Na", "3a", 0, 0, 0], ["Pb", "3a", 0, 0, 0.1883], ["Pb", "3a", 0, 0, 0.6824], ["In", "3a", 0, 0, 0.4934], ["I", "9b", 0.0097, 0.3407, 0.2632], ["I", "9b", 0.0448, 0.6968, 0.76]], "relaxed_in": "r²SCAN+rVV10", "starting_structure": "a calculated one from the Alexandria database"}, "values": {"filled_shells": {"Pb 6s": {"electrons_per_atom": 2.0, "centre_eV": -7.68, "lower_mark_eV": -9.6, "upper_mark_eV": -2.4}, "Pb 6p": {"electrons_per_atom": 1.6, "centre_eV": null, "lower_mark_eV": null, "upper_mark_eV": -2.1}, "In 5s": {"electrons_per_atom": 2.0, "centre_eV": -2.69, "lower_mark_eV": -4.4, "upper_mark_eV": -0.2}, "In 5p": {"electrons_per_atom": 1.0, "centre_eV": null, "lower_mark_eV": null, "upper_mark_eV": -1.8}, "I 5p": {"electrons_per_atom": 5.3, "centre_eV": -2.14, "lower_mark_eV": -3.6, "upper_mark_eV": -1.2}}, "shares_within_0.3_eV_of_the_valence_band_top_percent": {"I 5p": 58, "In 5s": 37, "Pb 6p": 2, "Pb 6s": 1, "the rest": 2}, "shares_within_0.3_eV_of_the_conduction_band_bottom_percent": {"Pb 6p": 73, "I 5p": 11, "In 5p": 4, "the rest": 12}, "shares_of_the_highest_filled_state_percent": {"I 5p": 59, "In 5s": 35, "Pb 6s": 2, "Pb 6p": 2, "the rest": 2}, "shares_of_the_lowest_empty_state_percent": {"Pb 6p": 79, "I 5p": 9, "In 5p": 1, "the rest": 11}}, "ground_state": {"method": "r²SCAN+rVV10", "program": "our DFT code", "energy_above_hull_meV_per_atom": 54, "magnetic_order": "none"}, "notes_on_the_results": {"notes": ["Part of Pb 6p lies far down, among the s bands, which pull its lower mark down to −11.9 eV, and can pull its centre too, which comes out at −3.96 eV, so neither is given as a value.", "Part of In 5p lies far down, among the s bands, which pull its lower mark down to −12.5 eV, and can pull its centre too, which comes out at −3.98 eV, so neither is given as a value."]}, "run_times": {"this_property": ["Our DFT code, r²SCAN+rVV10 single point with density of states (10 atoms, 4×4×4 k-mesh, 9×9×9 k-mesh for the density of states): 82 s on 16 vCPUs (Intel Xeon)."]}}